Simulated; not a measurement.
{"formula": "C24H24FeN6O2Se2", "space_group": "P-1", "property": "orbital make-up of the electronic states", "method": {"name": "r²SCAN+rVV10, with Löwdin's projections of the states", "program": "our DFT code", "known_error": "In our tests on 61 crystals, our DFT code and VASP agreed within 0.05 eV on a centre and 1 point on a share nine times in ten, but another choice of orbitals often changes a share by 10 to 60% of itself, and typically moves a centre by 0.1 eV, or by 0.3 for an early metal's d and 0.7 for a metal's p."}, "notes": ["Our DFT code projects the states on free atoms' orbitals, made orthogonal by Löwdin's method, and our own script averages over energy, so counts and shares are approximate.", "A shell's centre is the mean energy of the middle 80% of its filled states, over all its element's atoms, and its marks are the means around their 10% and 90% points. Its count includes its share of the bonds, so a formally empty shell has one too.", "Energies are from the valence-band top, and states are counted down to −12 eV. A shell may have gaps between its marks, so its centre is a mean and needn't be a level. Weight in a distant band can pull a mark far out, and the centre too.", "The shares of the highest filled and the lowest empty state are means over any states that are degenerate with them. Those within 0.3 eV can differ, since a flatter band nearby can outweigh that state.", "The rest of the states lies in shells that aren't named, such as most elements' outer s, or in no orbital, as between the atoms. Most metals' empty p shells aren't projected on, so their neighbours' counts and shares take in part of that weight.", "These states are calculated without spin–orbit coupling, which would split Se 4p.", "The remaining notes are on the crystal's structure and ground state.", "Without a U, the gap in r²SCAN+rVV10 of a compound with moments on an open d shell can be several times too narrow.", "r²SCAN+rVV10 can choose the wrong magnetic order, or give one to a crystal that really has none."], "caution": "Some of these results are doubtful; see the notes after them.", "structure": {"cell": {"a": 8.467, "b": 8.696, "c": 9.03, "alpha": 93.65, "beta": 111.52, "gamma": 97.17}, "sites": [["N", "2i", 0.0594, 0.7511, 0.3842], ["N", "2i", 0.1591, 0.8346, 0.056], ["N", "2i", 0.1858, 0.1582, 0.2145], ["H", "2i", 0.0297, 0.3254, 0.1868], ["H", "2i", 0.0529, 0.1471, 0.7592], ["H", "2i", 0.0509, 0.5738, 0.2191], ["H", "2i", 0.0834, 0.9205, 0.5663], ["H", "2i", 0.2586, 0.7814, 0.7845], ["H", "2i", 0.3337, 0.1359, 0.7814], ["H", "2i", 0.3296, 0.5258, 0.7157], ["H", "2i", 0.3392, 0.2446, 0.9569], ["H", "2i", 0.36, 0.0048, 0.2621], ["H", "2i", 0.365, 0.0452, 0.9593], ["H", "2i", 0.4756, 0.3901, 0.6254], ["H", "2i", 0.4479, 0.8514, 0.4718], ["Fe", "1a", 0, 0, 0], ["C", "2i", 0.0994, 0.6142, 0.3461], ["C", "2i", 0.1178, 0.8092, 0.5387], ["C", "2i", 0.1467, 0.2905, 0.2657], ["C", "2i", 0.1985, 0.5272, 0.4601], ["C", "2i", 0.216, 0.7317, 0.6606], ["C", "2i", 0.2231, 0.7219, 0.0566], ["C", "2i", 0.2454, 0.38, 0.4124], ["C", "2i", 0.2556, 0.5889, 0.621], ["C", "2i", 0.2982, 0.1299, 0.8862], ["C", "2i", 0.3305, 0.1105, 0.3089], ["C", "2i", 0.3926, 0.326, 0.5103], ["C", "2i", 0.4355, 0.1903, 0.4569], ["O", "2i", 0.1185, 0.0791, 0.8388], ["Se", "2i", 0.3145, 0.5509, 0.0493]], "relaxed_in": "r²SCAN+rVV10", "starting_structure": "a measured one from the Crystallography Open Database"}, "values": {"filled_shells": {"N 2p": {"electrons_per_atom": 3.4, "centre_eV": -5.83, "lower_mark_eV": -9.0, "upper_mark_eV": -2.8}, "H 1s": {"electrons_per_atom": 0.6, "centre_eV": -7.49, "lower_mark_eV": -10.0, "upper_mark_eV": -4.6}, "Fe 3d": {"electrons_per_atom": 6.2, "centre_eV": -3.12, "lower_mark_eV": -6.3, "upper_mark_eV": -0.4}, "C 2p": {"electrons_per_atom": 2.5, "centre_eV": -6.68, "lower_mark_eV": -9.7, "upper_mark_eV": -3.5}, "O 2p": {"electrons_per_atom": 4.6, "centre_eV": -6.13, "lower_mark_eV": -9.6, "upper_mark_eV": -3.3}, "Se 4p": {"electrons_per_atom": 4.3, "centre_eV": -3.07, "lower_mark_eV": -7.2, "upper_mark_eV": -1.8}}, "shares_within_0.3_eV_of_the_valence_band_top_percent": {"Fe 3d": 86, "C 2p": 8, "Se 4p": 3, "N 2p": 1, "the rest": 1}, "shares_within_0.3_eV_of_the_conduction_band_bottom_percent": {"C 2p": 63, "Fe 3d": 21, "N 2p": 10, "Se 4p": 2, "the rest": 4}, "shares_of_the_highest_filled_state_percent": {"Fe 3d": 88, "C 2p": 6, "Se 4p": 4, "the rest": 1}, "shares_of_the_lowest_empty_state_percent": {"C 2p": 71, "Fe 3d": 15, "N 2p": 9, "Se 4p": 1, "O 2p": 1, "the rest": 4}, "other_spins_edge_below_the_valence_band_top_eV": 1.56, "other_spins_edge_above_the_conduction_band_bottom_eV": 0.07, "top_and_bottom_have_opposite_spins": false}, "ground_state": {"method": "r²SCAN+rVV10", "program": "our DFT code", "energy_above_hull_meV_per_atom": 230, "magnetic_order": "ferromagnetic", "kind_of_order_is_decided_in_this_method": false}, "notes_on_the_results": {"notes": ["What a shell has below the lowest energy that is counted, as in the 2s bands of N, O and F, is left out, so its count can be short. That limit may run through a band here, so the marks and centres of H 1s may depend on it.", "The remaining notes are on the crystal's structure and ground state.", "Its volume ends 5% smaller than in the measured structure from which it began. The calculation leaves out thermal and zero-point expansion.", "The magnetic order is undecided, since the lowest states are too close to rank with confidence. The spins lie 8.5 Å or more apart and hardly couple, so they would be paramagnetic at all but the lowest temperatures."]}, "run_times": {"this_property": ["Our DFT code, r²SCAN+rVV10 single point with density of states (59 atoms, 4×4×4 k-mesh, 7×7×7 k-mesh for the density of states, spin-polarised): 24 min on 16 vCPUs (Intel Xeon)."]}}